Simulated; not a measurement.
{"formula": "MoPt2Ag", "space_group": "P4/mmm", "property": "Bader charges", "method": {"name": "r²SCAN, with Bader's analysis of the density", "program": "our DFT code", "known_error": "In our tests on over 100 crystals, our DFT code's and VASP's mean charges of an element differed by 0.01 e in the median, and by about 0.3 e at most, in perchlorates, where our DFT code's match a calculation with all the electrons."}, "notes": ["A Bader charge is not an oxidation state: in a salt it's usually smaller, and in an alloy it also counts how the atoms share the space.", "Our own script averages the atoms' charges, and gives any maximum of the density on a bond between two like atoms of a non-metal or metalloid to those atoms.", "Electrons between the atoms, as in an electride, count as an atom's unless the density has a maximum there.", "The values leave out spin–orbit coupling."], "values": {"mean_charges_e": {"Mo": 1.01, "Pt": -0.58, "Ag": 0.15}, "mean_basin_volumes_Å3": {"Mo": 12.4, "Pt": 17.5, "Ag": 15.2}}, "structure": {"cell": {"a": 2.799, "c": 8.002}, "sites": [["Mo", "1a", 0, 0, 0], ["Pt", "2h", 0.5, 0.5, 0.233], ["Ag", "1b", 0, 0, 0.5]], "relaxed_in": "r²SCAN", "starting_structure": "a calculated one from the Alexandria database"}, "ground_state": {"method": "r²SCAN", "program": "our DFT code", "energy_above_hull_meV_per_atom": 48, "magnetic_order": "none"}, "run_times": {"this_property": ["Our DFT code, r²SCAN single point with Bader charges (4 atoms, 3,380 k-points): 23 s on 4 vCPUs (Intel Xeon)."]}}